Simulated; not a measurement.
{"formula": "MgIrCu", "space_group": "Imma", "property": "plasma frequency and Fermi velocity", "method": {"name": "r²SCAN", "program": "The DFT code and BoltzTraP2 26.3.1", "known_error": "In our tests on 28 metals, its plasma frequencies missed the measured ones by 13% in the median and were mostly too high, most of all in the magnets Fe and FeSn, at 1.7 and 2.6 times the measured."}, "notes": ["BoltzTraP2 interpolated the bands from 369 irreducible k-points. The sums over the Fermi surface are at 300 K, without spin–orbit coupling. The plasma frequency is Drude's, unscreened. All electrons are taken to have one mean free path λ, which isn't calculated. Correlations that make electrons heavier are left out.", "These are the figures of the magnetic order that is given, and can change much with that order.", "The remaining notes are on the crystal's structure and ground state.", "The magnetic orders were compared without spin–orbit coupling, which is strong on Ir, and can change which is lowest."], "caution": "The crystal's structure or ground state is in some doubt; see the notes after the results.", "structure": {"cell": {"a": 4.845, "b": 5.204, "c": 7.153}, "sites": [["Mg", "4e", 0, 0.25, 0.6298], ["Ir", "4a", 0, 0, 0], ["Cu", "4c", 0.25, 0.25, 0.25]], "relaxed_in": "r²SCAN", "starting_structure": "a calculated one from the Alexandria database"}, "values": {"plasma_frequency_eV": 4.58, "rms_fermi_velocity_1e5_m_per_s": 4.92, "resistivity_times_mean_free_path_1e-16_ohm_m2": 12.4, "lowest_plasma_frequency_eV": 3.63, "highest_plasma_frequency_eV": 5.6, "resistivity_times_mean_free_path_along_best_axis_1e-16_ohm_m2": 9.05, "resistivity_times_mean_free_path_along_worst_axis_1e-16_ohm_m2": 17.9, "spin_polarisation_of_current_percent": 21}, "ground_state": {"method": "r²SCAN", "program": "dft", "energy_above_hull_meV_per_atom": 43, "magnetic_order": "ferromagnetic"}, "notes_on_the_results": {"notes": ["The plasma frequency is 5.60 eV along b, 4.27 along c and 3.63 along a, with a root mean square of 4.58.", "The resistivity times λ is 9.05 × 10⁻¹⁶ Ω m² along b, 13.2 along c and 17.9 along a, with a harmonic mean of 12.4.", "The mean plasma frequency is 3.56 eV for the majority spin and 2.87 eV for the minority spin, which add in squares. In these sums the two spins have 0.32 and 0.18 states per eV and atom, with root-mean-square velocities of 4.78 and 5.17 × 10⁵ m/s. With one relaxation time, the current's spin polarisation is 21%, in favour of the majority spin.", "The remaining notes are on the crystal's structure and ground state.", "DFT often gives a metal weak moments that the real one lacks, so this one's may not be real.", "Spin–orbit coupling takes the ground state's largest spin moment from 0.29 to 0.20 μB."]}, "run_times": {"this_property": ["r²SCAN single point with band energies, 3 runs (6 atoms, 10×10×10 k-mesh, spin-polarised): from 20 s (bands at 171 k-points) to 26 s (bands at 369 k-points) on 16 vCPUs (Intel Xeon), summing to 66 s.", "BoltzTraP2, band interpolation and Boltzmann transport, 2 runs (6 atoms, 12 bands): 17 s (171 irreducible k-points) and 20 s (369 irreducible k-points) on 4 vCPUs (Intel Xeon).", "Together these used 20 vCPU-minutes."]}}